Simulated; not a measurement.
{"title": "Si in place of As, by its depth in InAs(110)", "sort": "surface segregation", "process": "epitaxy on InAs from the vapour, or its doping, pretreatment or contamination", "equation": "Si (deep) + As (shallow) → Si (shallow) + As (deep)", "surface": "InAs(110): unreconstructed, and the face of cleavage rather than the usual one of growth. It is clean.", "series": [{"series": "surface segregation, as its sublattice changes (dopant: Si; crystal: InAs; face: (110); cover: none)", "what_changes": "its sublattice", "here": "anion sites"}, {"series": "surface segregation, as the dopant changes (its sublattice: anion sites; crystal: InAs; face: (110); cover: none)", "what_changes": "the dopant", "here": "Si"}, {"series": "surface segregation, as the crystal changes (dopant: Si; its sublattice: anion sites; face: (110); cover: none)", "what_changes": "the crystal", "here": "InAs"}], "method": {"slab": "The slab has 9 atomic layers, and was built at the bulk's r²SCAN+rVV10 lattice constants. Its lowest layer is held, as is the underside's ending of H. The top's reconstruction and cover were chosen, and weren't tested against others. The dopant was relaxed from the lattice's sites, and from those with four neighbours in the lattice also with one bond stretched. No other form, such as an interstitial, was searched for. For this record DFT relaxed all but the 24 held atoms of the slab's 120 (In₅₄SiAs₅₃H₁₂), in a periodic cell of 12.90 by 12.17 Å at 90° (1.57 nm²) that is 32.5 Å high.", "dft": "Plane-wave PAW DFT in our DFT code, with a cutoff of 510 eV (around which the plane waves fade out), a 2×2 mesh of k-points shifted from Γ by 0.5 and 0.5 of a step, Gaussian smearing of 0.02 eV and a dipole correction. Structures were converged on r²SCAN+rVV10's own forces, to 0.03 eV/Å unless a doubt says otherwise, by our optimiser, in which a learned potential only chooses the next point. Each energy is then a single point with a search for lower electronic states, magnetic ones included. The values in HSE06-D3(BJ), rev-vdW-DF2 and RPBE are such single points on r²SCAN+rVV10's structures, and not those methods' own minima or saddles. RPBE has no dispersion term, so can put a state that dispersion binds, as it does a large adsorbed molecule, far too high.", "search": "Each slab was relaxed by DFT from the built lattice, with no search for rebuilt forms, so a lower form may exist."}, "known_errors": ["This sort of step missed our check against measurements. Against 6 measured segregation enthalpies on Si(001) and Ge(001), r²SCAN+rVV10 was off by 0.29 eV on average (53% of their mean size), and too low in 4. On the same structures the error was 0.30 eV (53%) in HSE06-D3(BJ), 0.26 eV (47%) in rev-vdW-DF2, 0.28 eV (51%) in RPBE. Of 9 differences over 0.3 eV between those cases, r²SCAN+rVV10 had the right sign in 8, and was off by 0.39 eV (72%) on average. The references are all one laboratory's, from growth that may not have reached equilibrium, and no compound was checked.", "On our structures, mostly of non-metals, VASP's single points repeated 133 of r²SCAN+rVV10's barriers to 0.008 eV on average (1% of their mean size), and 159 reaction energies to 0.012 eV (1%). A finer k-mesh moved such values by under 0.01 eV on average (under 1%), and by 0.17 eV at most.", "Segregation energies can depend more on the k-mesh than that average, where the dopant gives a carrier. A dopant can also give its carrier to the surface's own states, and its energy then needn't have levelled off by the deep reference's layer.", "Energies are electronic ones, extrapolated to no smearing, with no zero-point, thermal or entropy terms and no spin–orbit coupling. They hold for this slab and coverage, and the slab's size wasn't varied for this case."], "values": [{"quantity": "segregation energy to the top atomic layer", "definition": "The neutral slab's energy with the Si atom there, less that with it in the sixth atomic layer, so it's negative where the shallower site is favoured. There is one Si atom to 157 Å² of the face, so neither state is the dilute bulk's.", "eV": {"r²SCAN+rVV10": -0.05, "HSE06-D3(BJ)": -0.32, "rev-vdW-DF2": 0.23, "RPBE": 0.22}, "agreement": "The slab's 3 methods with dispersion disagree on the sign, and span 0.55 eV. RPBE, without dispersion, has the opposite sign to r²SCAN+rVV10."}, {"quantity": "segregation energy to the second atomic layer", "definition": "As for the value before, at this site.", "eV": {"r²SCAN+rVV10": -0.04, "HSE06-D3(BJ)": -0.08, "rev-vdW-DF2": 0.01, "RPBE": 0.02}, "agreement": "The slab's 3 methods with dispersion lie on both sides of zero, and span 0.09 eV."}, {"quantity": "segregation energy to the third atomic layer", "definition": "As for the value before, at this site.", "eV": {"r²SCAN+rVV10": 0.01, "HSE06-D3(BJ)": -0.01, "rev-vdW-DF2": 0.03, "RPBE": 0.05}, "agreement": "The slab's 3 methods with dispersion lie on both sides of zero, and span 0.04 eV."}, {"quantity": "segregation energy to the fourth atomic layer", "definition": "As for the value before, at this site.", "eV": {"r²SCAN+rVV10": -0.02, "HSE06-D3(BJ)": -0.03, "rev-vdW-DF2": -0.01, "RPBE": 0.0}, "agreement": "The slab's 3 methods with dispersion agree on the sign, and span 0.02 eV."}], "notes": ["HSE06-D3(BJ)'s values are less sure, since the program warned of the state “Si in the second atomic layer”, the state “Si in the third atomic layer”, the state “Si in the fourth atomic layer” and the state “Si in the sixth atomic layer” (gap may close)."], "states": {"about": "All of these are r²SCAN+rVV10's, unless a key names another method. An atom's number is its place in the cell, and a bonded neighbour is any atom within about 1.3 times the sum of the covalent radii, which at a saddle can be a mere contact. Atoms' moments are Hirshfeld's. A slab's gap and edges are those of the whole thin slab at its k-points, surface states and underside included, so they aren't the material's own. Those points omit Γ, so they can overstate even the slab's gap, and serve only to compare states. The dipole is the whole cell's, and is positive where its positive end is on top.", "each": [{"state": "Si in the top atomic layer", "formula": "In₅₄SiAs₅₃H₁₂", "forms_relaxed_by_dft": 1, "bonded_neighbours_Å": {"Si4": "In7 2.56, In8 2.56, In16 2.61"}, "bader_charges_e": {"Si4": -0.36}, "moments_muB": {"cell": 1.0, "Si4": 0.64}, "gap_eV": {"r²SCAN+rVV10": 1.06, "HSE06-D3(BJ)": 1.36}, "band_edges_from_the_vacuum_eV": {"r²SCAN+rVV10": {"highest_filled": -5.17, "lowest_empty": -4.11}, "HSE06-D3(BJ)": {"highest_filled": -5.29, "lowest_empty": -3.93}}, "dipole_e_Å": 0.16, "positions_Å": "Si4 2.15 4.56 24.71; In7 -0.13 5.60 24.22; In8 4.43 5.60 24.22; In16 2.15 2.99 22.62"}, {"state": "Si in the second atomic layer", "formula": "In₅₄SiAs₅₃H₁₂", "forms_relaxed_by_dft": 2, "bonded_neighbours_Å": {"Si20": "In8 2.56, In22 2.57, In23 2.57, In32 2.57"}, "bader_charges_e": {"Si20": -0.41}, "moments_muB": {"cell": 0.98}, "gap_eV": {"r²SCAN+rVV10": 0.06, "HSE06-D3(BJ)": 0.15}, "band_edges_from_the_vacuum_eV": {"HSE06-D3(BJ)": {"highest_filled": -5.4, "lowest_empty": -5.25}}, "dipole_e_Å": -0.02, "positions_Å": "In8 4.30 5.63 24.13; Si20 4.30 7.57 22.46; In22 2.20 9.03 22.64; In23 6.41 9.03 22.64; In32 4.30 6.05 20.39"}, {"state": "Si in the third atomic layer", "formula": "In₅₄SiAs₅₃H₁₂", "forms_relaxed_by_dft": 2, "bonded_neighbours_Å": {"Si28": "In40 2.55, In31 2.57, In32 2.57, In16 2.60"}, "bader_charges_e": {"Si28": -0.43}, "moments_muB": {"cell": 0.87}, "gap_eV": {"r²SCAN+rVV10": 0.04, "HSE06-D3(BJ)": 0.11}, "band_edges_from_the_vacuum_eV": {"HSE06-D3(BJ)": {"highest_filled": -5.37, "lowest_empty": -5.26}}, "dipole_e_Å": 0.02, "positions_Å": "In16 2.15 3.06 22.55; Si28 2.15 4.46 20.37; In31 0.06 5.95 20.30; In32 4.24 5.95 20.30; In40 2.15 3.00 18.27"}, {"state": "Si in the fourth atomic layer", "formula": "In₅₄SiAs₅₃H₁₂", "forms_relaxed_by_dft": 2, "bonded_neighbours_Å": {"Si44": "In56 2.55, In32 2.56, In46 2.56, In47 2.56"}, "bader_charges_e": {"Si44": -0.41}, "moments_muB": {"cell": 0.72}, "gap_eV": {"r²SCAN+rVV10": 0.03, "HSE06-D3(BJ)": 0.09}, "dipole_e_Å": 0.07, "positions_Å": "In32 4.30 6.05 20.26; Si44 4.30 7.51 18.16; In46 2.22 8.99 18.20; In47 6.39 8.99 18.20; In56 4.30 6.03 16.09"}, {"state": "Si in the sixth atomic layer", "formula": "In₅₄SiAs₅₃H₁₂", "forms_relaxed_by_dft": 2, "bonded_neighbours_Å": {"Si68": "In80 2.54, In56 2.55, In70 2.56, In71 2.56"}, "bader_charges_e": {"Si68": -0.41}, "moments_muB": {"cell": 0.71}, "gap_eV": {"r²SCAN+rVV10": 0.03, "HSE06-D3(BJ)": 0.09}, "dipole_e_Å": 0.18, "positions_Å": "In56 4.30 6.04 15.98; Si68 4.30 7.50 13.88; In70 2.21 8.99 13.86; In71 6.39 8.99 13.86; In80 4.30 6.02 11.81"}]}, "run_times": ["r²SCAN+rVV10 relaxation in our DFT code, with the learned potential PET-MAD choosing the steps, 9 runs (120 atoms): 315 to 1,176 s each on 32 vCPUs (AMD EPYC, Intel Xeon).", "r²SCAN+rVV10 single point in our DFT code, with a search for lower electronic states, 9 runs (120 atoms): 289 to 868 s each on 32 vCPUs (AMD EPYC, Intel Xeon).", "rev-vdW-DF2 single point in our DFT code, with a search for lower electronic states, 5 runs (120 atoms): 140 to 900 s each on 32 vCPUs (AMD EPYC, Intel Xeon).", "RPBE single point in our DFT code, with a search for lower electronic states, 5 runs (120 atoms): 166 to 331 s each on 32 vCPUs (AMD EPYC, Intel Xeon).", "HSE06-D3(BJ) single point in our DFT code, with a search for lower electronic states, 5 runs (120 atoms): 43 to 54 s each on one H100."]}